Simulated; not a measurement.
{"formula": "Sr3Ir2Zn3", "space_group": "Cmcm", "property": "optical response and colour of a metal", "method": {"name": "r²SCAN", "program": "dft", "known_error": "In our tests on 21 metals, its reflectance near 633 nm missed the measured one by 4 percentage points in the median, but by 19 to 28 in copper, TiN and AuAl₂, and in an earlier test by 38 in VN."}, "notes": ["The spectrum is that of independent particles, without local fields or spin–orbit coupling. The free electrons' damping isn't calculated, but taken as 0.1 eV. The transitions between bands are smeared by 0.1 eV, and their lifetimes, which would smooth peaks and dips, are left out.", "A reflectance is a flat surface's at normal incidence, and the colour is that of its mirror reflection in daylight. They and ε are means over polarisations. The film is free-standing and has that mean ε, and the sunlight is AM1.5G. The sphere is far smaller than the wavelength, and a value for a range is a mean over photon energy.", "The lowest plasmon is taken as the first energy at which ε₁ rises through zero with an ε₂ under 2, or under 5 if that zero is sharp. The strongest peak of energy loss can lie far higher."], "structure": {"cell": {"a": 4.354, "b": 11.152, "c": 15.942}, "sites": [["Sr", "4c", 0, 0.1405, 0.25], ["Sr", "8f", 0, 0.4351, 0.1043], ["Ir", "8f", 0, 0.2715, 0.6097], ["Zn", "4c", 0, 0.8299, 0.25], ["Zn", "8f", 0, 0.1735, 0.0377]], "relaxed_in": "r²SCAN", "starting_structure": "a calculated one from the Alexandria database"}, "values": {"unscreened_plasma_energy_of_free_electrons_eV": 2.73, "least_unscreened_plasma_energy_over_polarisations_eV": 2.06, "polarisation_of_plasmon_and_onset": "along c", "lowest_plasmon_eV": 6.42, "interband_onset_eV": null, "reflectance_percent": {"450 nm": 53, "550 nm": 53, "633 nm": 52, "650 nm": 52}, "permittivity_at_633_nm": {"ε1": -1.2, "ε2": 16}, "interband_ε2": {"0.5 eV": 39, "0.75 eV": 33, "1 eV": 26, "1.25 eV": 25, "1.5 eV": 23, "2 eV": 16, "3 eV": 9.3, "5 eV": 4.1}, "plasmonic_quality_−ε1/ε2_at_633_nm": 0.07, "colour_CIELAB": {"L*": 78, "a*": -2, "b*": 0, "C*": 2}, "sunlight_absorbed_by_an_opaque_piece_percent": 46, "daylight_through_a_10_nm_film_percent": 28, "width_of_hyperbolic_range_eV": 0.0, "absorption_of_a_small_sphere_in_water_um2_per_um3": {"400 to 700 nm": 18, "700 to 1350 nm": 5.7}, "mean_interband_ε2_from_800_to_2500_nm": 28}, "ground_state": {"method": "r²SCAN", "program": "dft", "energy_above_hull_meV_per_atom": 8, "magnetic_order": "none"}, "notes_on_the_results": {"notes": ["The free electrons' plasma energy is 2.73 eV (2.7 along a, 2.1 along b and 3.3 along c). The plasmon is given for light polarised along c, where the crystal conducts best. That polarisation's ε₁ first rises through zero at 0.89 eV, but with an ε₂ of 32 that is too damped to count as a plasmon. The lowest zero that is sharp, or has little loss, is the plasmon at 6.42 eV. By axis, the lowest plasmons are: none under 8 eV (a zero at 0.50 eV is too damped) along a, none under 8 eV (a zero at 0.56 eV is too damped) along b and 6.42 eV (a zero at 0.89 eV is too damped) along c.", "For light polarised along c, the ε₂ of the transitions between bands is already over 1 at 0.3 eV, the lowest energy that is looked at, so no onset is given. A clear window, in which it stays under 1 just above the plasmon, is looked for only where the plasmon lies under 5 eV.", "At 633 nm, by axis, ε is −5.5 + 17i along a, 7.2 + 11i along b and −5.3 + 21i along c. Depending on the polarisation, it reflects 58% along a, 38% along b and 60% along c, a contrast of 22 points.", "The absorption of a small sphere of it in water has no strong, clear peak between 0.5 and 5 eV, but rises to 107 μm² per μm³ by 5 eV. The sphere's plasmon needs ε₁ near −3.5 and a small ε₂.", "From 1.38 eV to 4.60 eV, ε₁ is negative for one polarisation and positive for another, and that is the widest of several such stretches. But to count as hyperbolic it has to be larger in size than ε₂ in both, and no such range is 0.05 eV wide. Within that stretch it comes nearest at 2.29 eV, where ε is −4.9 + 16i along a, 6.3 + 14i along b and −8.1 + 19i along c."]}, "run_times": {"this_property": ["r²SCAN single point with independent-particle optics (16 atoms, 160 k-points, 40-point k-mesh for the optics, 260 bands, k·p interpolation between the k-points): 78 s on 16 vCPUs (AMD EPYC)."]}}